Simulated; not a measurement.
{"formula": "GeSiS4", "space_group": "I-4", "property": "point defect", "of": {"defect": "S vacancy"}, "method": {"name": "HSE06 supercell at one k-point, with the atoms held where r²SCAN left them after a search in PBEsol, and corrected for its size", "program": "VASP 6.6.1, with our DFT code for the band gap and the permittivities, and pydefect 0.10.1 for the correction", "known_error": "Seven anion vacancies' levels were 0.5 eV from measured ones on average."}, "notes": ["Charges from +2 to −2 were calculated, in a supercell of 48 atoms whose images lie 11.2 Å apart. There, at one mean-value k-point, away from Γ, VASP relaxed 14 defect structures with PBEsol, and then, with r²SCAN, the best at each charge that the defect held. A relaxation stops, often at its first step in the second functional, once it is predicted to gain under 4 meV more in the first or 8 meV in the second, and that gain is counted. One that runs out of steps may have up to 50 meV left. The size correction (after Kumagai and Oba) uses a static permittivity of 7.2 to 8.6 by axis.", "Only the nearest neighbours are listed, so longer bonds may be left out.", "The remaining notes are on the crystal's structure and ground state.", "The gap in r²SCAN is typically 20 to 30% too narrow, by our tests."], "caution": "Some of these results are doubtful; see the notes after them.", "structure": {"cell": {"a": 5.616, "c": 8.853}, "sites": [["Ge", "2a", 0, 0, 0], ["Si", "2c", 0, 0.5, 0.25], ["S", "8g", 0.223, 0.2591, 0.1288]], "relaxed_in": "r²SCAN", "starting_structure": "a calculated one from the Alexandria database"}, "values": {"host_band_gap_eV": 3.58, "stable_charges": [2, 0, -1, -2], "transition_levels": [{"charges": "+2/0", "above_valence_band_eV": 1.09, "below_conduction_band_eV": 2.49}, {"charges": "0/-1", "above_valence_band_eV": 2.88, "below_conduction_band_eV": 0.7}, {"charges": "-1/-2", "above_valence_band_eV": 3.16, "below_conduction_band_eV": 0.42}]}, "ground_state": {"method": "r²SCAN", "program": "our DFT code", "energy_above_hull_meV_per_atom": 9, "magnetic_order": "none"}, "notes_on_the_results": {"notes": ["VASP then ran HSE06 on five of the defect's structures and on the perfect cell, with the atoms held. Those are the states that were stable in r²SCAN or might become so, and the hybrid hasn't tested any other charge. The valence-band top is the perfect cell's highest level, moved by r²SCAN's step from its k-point to the true top, and the gap of 3.6 eV is HSE06's by our DFT code.", "As the Fermi level rises through the gap, the defect's charge goes from +2 to 0, then −1, then −2. (+2/0) lies 1.09 eV above the valence-band top and 2.49 eV below the conduction-band bottom. It takes more than one electron at once (negative U), and there the charge +1 lies 0.46 eV higher. (0/−1) lies 2.88 eV above the valence-band top and 0.70 eV below the conduction-band bottom. (−1/−2) lies 3.16 eV above the valence-band top and 0.42 eV below the conduction-band bottom.", "Counting from the valence-band top, the study from r²SCAN's energies, in the same gap, has (+2/0) at 1.03 eV; (0/−1) at 2.77 eV; (−1/−2) at 3.16 eV.", "At a charge of +2, one Si atom nearby moves 1.3 Å away from the site, and then has 4 S at 2.09 to 2.44 Å. At a charge of 0, its nearest Si (at first 2.13 Å away) moves about 0.2 Å inwards, and its nearest Ge (at first 2.23 Å away) moves about 0.35 Å inwards. At a charge of −1, with one unpaired electron and 61% of the atoms' spin on one Si, one Ge and one S, its nearest Si (at first 2.13 Å away) moves about 0.15 Å inwards, and its nearest Ge (at first 2.23 Å away) moves about 0.4 Å inwards. At a charge of −2, its nearest Si (at first 2.13 Å away) moves about 0.2 Å inwards, and its nearest Ge (at first 2.23 Å away) moves about 0.4 Å inwards.", "HSE06 often makes so wide a gap too narrow, by a few tenths of an eV or, in the widest, by over 2 eV, so levels may lie further from one edge or both than is given, and one just inside the true gap may be missed."]}, "run_times": {"this_property": ["Our DFT code, r²SCAN single point (6 atoms, 4×4×4 k-mesh): 13 s on 4 vCPUs (AMD EPYC 7571).", "Our DFT code, HSE06 single point with band energies (6 atoms, 4×4×4 k-mesh, bands at 2 k-points): 17 s on 16 vCPUs (AMD EPYC).", "Our DFT code, r²SCAN single point with band energies (6 atoms, 5×5×5 k-mesh, bands at 4 k-points): 7 s on 4 vCPUs (AMD EPYC).", "Our DFT code, r²SCAN DFPT Γ-point phonons, permittivity and Born charges with their ground state (6 atoms, 4×4×4 k-mesh, further k-points of its own for the field's response): 29 s on 4 vCPUs (Intel Xeon Platinum 8488C).", "pydefect, finite-size charge corrections, 18 runs: 1 to 3 s each on 4 vCPUs, summing to 36 s.", "Its runs, timed or not, include those on the perfect crystal, and the semilocal search for the defect's structures."]}}